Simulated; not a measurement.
{"step": "H in the O vacancy → the vacancy + H on a nearby anion, in a cell of charge +1", "site": "a vacancy of O", "place": "0.3 Å into the amorphous HfO₂ from interface 1, amorphous HfO₂ under amorphous SiO₂", "stack": "amorphous HfO₂ on amorphous SiO₂", "series": ["the reactions of one O vacancy (at O71, a vacancy of O) in a stack of amorphous HfO₂ on amorphous SiO₂, by the reagent", "the step H in the O vacancy → the vacancy + H on a nearby anion, in a cell of charge +1, at the O vacancy of amorphous SiO₂ in a stack of amorphous HfO₂ on amorphous SiO₂, by its depth at interface 1, amorphous HfO₂ under amorphous SiO₂", "H in the O vacancy → the vacancy + H on a nearby anion, in a cell of charge +1, at the vacancy that O71 leaves in a stack of amorphous HfO₂ on amorphous SiO₂, and in stacks of the same bonding, by the share of Zr among Hf and Zr"], "model": "The clean cell has 225 atoms and is 11.0 × 11.0 Å in the plane. It repeats 12 Å of amorphous HfO₂ and 12 Å of amorphous SiO₂, with no vacuum. The periodic stack has 12 Å of amorphous HfO₂ and 12 Å of amorphous SiO₂, with two abrupt interfaces and no hydrogen. Both glasses were melted and quenched together, with walls to keep their cations from mixing, on the learned potential NEP89, and then annealed on the learned potential PET-MAD, while a restraint kept the layers from polarising along the normal. This one was chosen from 12 that r²SCAN relaxed, by their energies, gaps, built-in fields and odd coordinations. r²SCAN aged it by keeping whichever of 441 local disturbances lowered it, and relaxed its atoms and its period at a fixed area. It is one model of many possible local structures.", "method": "Plane-wave PAW DFT in our DFT code, with waves that fade out about a cutoff of 510 eV and end at 561, the one k-point (¼, ¼, ¼) and 0.01 eV of Gaussian smearing. A model of springs sketched routes for this step, with its possible partners and the sides from which they meet. A learned potential followed those, and proposed 4 routes. The meta-GGA r²SCAN took a single point at each one's top, and relaxed the ends of the lowest 2, with all atoms free in a fixed lattice. It ran a climbing-image nudged elastic band of five inner images on 1 of them. The screened hybrid HSE06 then relaxed that route's ends and band again. The values in the double range-separated hybrid HISS are single points on HSE06's structures. A charge's periodic images are removed by this study's own solution of Komsa and Pasquarello's model for layered dielectrics. A band edge is the bulk's in the same functional, lined up by the potential in its layer. Every functional's start, top and end were solved with a search for lower electronic states. This is one step at one site of one model, and another mechanism can be lower. The energies have no vibrations, tunnelling or temperature.", "known_errors": "Against 10 measured activation energies of H₂'s reaction with dangling bonds and of the H's loss, with zero-point terms, HSE06 was 0.35 eV off on average (16% of their size). That missed our marks, but beat predicting no change between like cases. The others' mean misses were: HISS 0.36 eV (17%), r²SCAN 0.39 eV (18%). At the Si and Ge of a channel, its barriers counted from H₂ in the gas were on average 0.33 eV too low (21%), and its energies to free an H atom 0.48 eV too high (18%). Some of the measured barriers count from H₂ dissolved in the oxide, which could move that first error by 0.1 eV (6%) either way. Those are all in Si, SiGe, SiC or SiO₂, and no other material's, passivant's or step's energy was checked. In 162 cases drawn at random, a wider search from another seed found a top over 0.1 eV lower in r²SCAN for 11, by up to 1.05 eV (65% of its barrier). In 124 cases, VASP's r²SCAN barrier on the same structures differed by 0.01 eV on average (0.9%).", "notes": ["In r²SCAN another route's end, with the products placed otherwise, lies 1.03 eV under this one's, so the barrier from there is that much higher."], "conventions": "The reaction energy is the end's less the start's. Each is this route's own local minimum, with the reactants or the products side by side, and their lowest form can lie well under it. Atoms keep their numbers in the clean stack, but for added ones and the site's own H, which follow those, and z runs across the layers. Each near atom is given in one periodic image, so a bond may cross the cell's edge. An IAO charge is an atom's charge in our DFT code's intrinsic atomic orbitals. This thin cell's gap is wider than the bulk's, so it can hold a carrier on atoms that it would leave in a thick layer.", "bonds_in_HSE06": {"broken": ["Hf10–O220", "Hf11–O69", "Si131–H226"], "formed": ["Hf19–Si131", "O100–H226"]}, "barrier_eV": {"HSE06": 2.07, "HISS": 2.32, "r²SCAN": 2.17}, "reverse_barrier_eV": {"HSE06": 0.08, "HISS": 0.15, "r²SCAN": 0.04}, "reaction_energy_eV": {"HSE06": 1.99, "HISS": 2.18, "r²SCAN": 2.13}, "agreement_of_the_functionals": {"spread_of_the_barrier": "0.25 eV, or 12% of HSE06's barrier", "all_give_the_reaction_energy_one_sign": true}, "paths": {"HSE06": {"distance_along_it_angstrom": [0.0, 0.7, 1.38, 2.07, 2.84, 3.5, 4.36], "uncorrected_energy_eV": [0.0, 0.01, 0.05, 0.45, 2.11, 2.05, 2.04], "lengths_angstrom": {"Hf10–O220": [2.79, 2.81, 2.92, 3.16, 3.21, 3.24, 3.24], "Hf11–O69": [2.65, 2.68, 2.79, 2.88, 2.89, 2.96, 2.96], "Hf19–Si131": [3.43, 3.41, 3.35, 3.17, 2.99, 2.91, 2.91], "Hf19–H226": [2.32, 2.3, 2.25, 2.19, 2.11, 2.29, 2.33], "O100–H226": [2.66, 2.62, 2.53, 2.04, 1.14, 1.0, 0.99], "Si131–H226": [1.49, 1.49, 1.49, 1.52, 2.08, 2.48, 2.55]}}, "r²SCAN": {"distance_along_it_angstrom": [0.0, 0.48, 1.03, 1.62, 2.16, 2.51, 2.84], "uncorrected_energy_eV": [0.0, 0.02, 0.18, 1.15, 2.21, 2.19, 2.18], "lengths_angstrom": {"Hf10–O220": [2.72, 2.79, 3.02, 3.14, 3.17, 3.19, 3.2], "Hf11–O69": [2.58, 2.65, 2.77, 2.8, 2.81, 2.86, 2.89], "Hf19–Si131": [3.44, 3.4, 3.29, 3.09, 3.0, 2.95, 2.93], "Hf19–H226": [2.32, 2.28, 2.23, 2.15, 2.13, 2.23, 2.29], "O100–H226": [2.7, 2.63, 2.35, 1.74, 1.12, 1.02, 1.0], "Si131–H226": [1.49, 1.49, 1.49, 1.69, 2.15, 2.4, 2.5]}}}, "hydrogen's_vibrations_in_r²SCAN": {"moving_atoms_with_all_others_held": ["H226"], "harmonic_modes_per_cm": {"start": [833, 966, 2132], "top": [258, 1011, 1670], "end": [604, 969, 2953]}, "note": "The top's unstable mode needs atoms that are held here, so it isn't among these, and the top's zero-point term keeps a mode too many.", "zero_point_energy_to_add_eV": {"barrier": {"H": -0.062, "D": -0.044}, "reverse_barrier": {"H": -0.098, "D": -0.07}, "reaction_energy": {"H": 0.037, "D": 0.026}}}, "rates": {"about": "Estimates as (kT/h) exp(−barrier/kT), with any zero-point term above, and with no entropy or tunnelling. They are for atoms that already lie as at that end, so the supply of a reactant isn't in them. A barrier under 0.15 eV has none, nor has a path with no top between its ends, or an end that is held or that lies over a dip. The isotope ratio is from the harmonic partition functions of the modes above. An error of 0.1 eV is a factor of 18 at 125 °C, and of 6 at 400 °C.", "forward at 125 °C": {"log10_per_second": {"HSE06": -12.5, "HISS": -15.7, "r²SCAN": -13.8}, "spread_in_decades": 3.2, "rate_over_that_with_D_for_every_moving_H": 1.4}, "forward at 400 °C": {"log10_per_second": {"HSE06": -1.9, "HISS": -3.8, "r²SCAN": -2.6}, "spread_in_decades": 1.9, "rate_over_that_with_D_for_every_moving_H": 1.2}}, "electrons_in_HSE06": {"gap of amorphous HfO₂, eV": 5.55, "start": {"iao_charges": {"H226": -0.22, "Si131": 1.6, "Hf19": 1.53, "O100": -0.79}, "localised orbitals over the valence edge of amorphous HfO₂": [{"eV": 5.48, "spin": "both", "filling": 0.0, "largest_shares": {"Hf19": 0.21, "Hf14": 0.11, "O43": 0.05, "O198": 0.05}}]}, "top": {"iao_charges": {"H226": 0.23, "Si131": 1.15, "Hf19": 1.46, "O100": -0.77}, "localised orbitals over the valence edge of amorphous HfO₂": [{"eV": 0.81, "spin": "both", "filling": 1.0, "largest_shares": {"Si131": 0.27, "H226": 0.22, "O100": 0.11, "O76": 0.08}}, {"eV": 5.59, "spin": "both", "filling": 0.0, "largest_shares": {"Hf19": 0.17, "Hf14": 0.06, "O43": 0.03, "H226": 0.03}}]}, "end": {"iao_charges": {"H226": 0.37, "Si131": 1.03, "Hf19": 1.44, "O100": -0.77}, "localised orbitals over the valence edge of amorphous HfO₂": [{"eV": 1.21, "spin": "both", "filling": 1.0, "largest_shares": {"Si131": 0.38, "H226": 0.12, "Hf19": 0.09, "O76": 0.09}}, {"eV": 5.57, "spin": "both", "filling": 0.0, "largest_shares": {"Hf19": 0.18, "Hf14": 0.06, "O43": 0.03, "Hf11": 0.03}}]}}, "ends_in_HSE06": {"start": [{"atom": "H226", "bonds_angstrom": {"Si131": 1.493, "Hf19": 2.319}, "bond_angles_degrees": [127.1]}, {"atom": "Si131", "bonds_angstrom": {"H226": 1.493, "O61": 1.596, "O76": 1.606, "O83": 1.633}, "bond_angles_degrees": [102.4, 108.5, 109.0, 111.0, 112.1, 113.7]}, {"atom": "Hf19", "bonds_angstrom": {"O209": 1.927, "O43": 1.961, "O100": 2.013, "O47": 2.073, "O198": 2.194, "H226": 2.319}}, {"atom": "O100", "bonds_angstrom": {"Hf19": 2.013, "Hf8": 2.075, "Hf25": 2.168}, "bond_angles_degrees": [105.6, 115.0, 137.4]}], "end": [{"atom": "H226", "bonds_angstrom": {"O100": 0.989}}, {"atom": "Si131", "bonds_angstrom": {"O61": 1.649, "O76": 1.67, "O83": 1.7, "Hf19": 2.909}, "bond_angles_degrees": [95.6, 101.7, 102.2, 103.1, 103.9, 144.7]}, {"atom": "Hf19", "bonds_angstrom": {"O209": 1.901, "O43": 2.024, "O47": 2.115, "O100": 2.14, "O198": 2.158, "Si131": 2.909}}, {"atom": "O100", "bonds_angstrom": {"H226": 0.989, "Hf19": 2.14, "Hf8": 2.204, "Hf25": 2.35}, "bond_angles_degrees": [88.1, 101.9, 102.8, 110.6, 111.8, 138.9]}]}, "near_atoms_in_HSE06_angstrom": {"start": {"H226": [-0.02, 0.3, 0.95], "O100": [0.65, 0.1, -1.62], "Si131": [-0.6, 0.77, 2.24], "Hf19": [1.5, 1.44, -0.39], "Hf8": [-1.25, -0.32, -2.34], "O193": [-2.04, 1.24, -1.4], "O177": [0.81, -2.64, -0.35], "O91": [-2.1, -1.73, -1.08], "O83": [-1.71, 1.87, 1.75], "O61": [-1.29, -0.49, 2.96], "O47": [0.07, 2.94, -0.58], "O198": [3.11, 0.01, -0.77], "Hf25": [1.82, -1.69, -1.98], "O209": [2.23, 1.47, 1.4], "O76": [0.45, 1.48, 3.21], "O220": [-0.14, -2.0, -2.83], "Hf23": [-1.96, 3.04, -0.29], "Hf10": [-1.05, -3.45, -0.64], "Si148": [2.05, 1.25, 2.98], "O43": [2.46, 2.62, -1.63], "O88": [0.64, -2.18, 3.02], "O163": [-0.92, 0.47, -4.2], "O69": [-3.19, -0.56, -3.14], "O64": [3.2, -0.78, -3.23], "Hf14": [3.72, 1.1, -2.51], "Hf1": [1.07, 4.52, -1.54], "Hf11": [-2.43, -0.07, -5.63]}, "top, those over 0.1 Å from the start": {"H226": [0.0, 0.0, 0.0], "O100": [0.38, -0.06, -1.07], "Si131": [-0.46, 0.7, 1.9], "Hf19": [1.53, 1.45, -0.2], "Hf8": [-1.35, -0.32, -2.36], "O177": [0.77, -2.75, -0.35], "O91": [-2.06, -1.83, -1.13], "O83": [-1.65, 1.87, 1.64], "O61": [-1.22, -0.51, 2.68], "O198": [3.0, -0.02, -0.78], "O209": [2.47, 1.45, 1.46], "O76": [0.48, 1.42, 3.06], "O220": [0.01, -1.74, -2.94], "Hf10": [-1.11, -3.55, -0.54], "O88": [0.65, -2.18, 3.13], "O69": [-3.27, -0.57, -3.02], "Hf11": [-2.43, 0.0, -5.73]}, "end, those over 0.1 Å from the start": {"H226": [0.01, -0.39, -0.2], "O100": [0.37, -0.15, -1.09], "Si131": [-0.39, 0.79, 2.01], "Hf19": [1.49, 1.4, -0.13], "Hf8": [-1.39, -0.36, -2.4], "O177": [0.75, -2.8, -0.36], "O91": [-2.05, -1.88, -1.16], "O61": [-1.18, -0.42, 2.8], "O198": [2.96, -0.06, -0.71], "Hf25": [1.81, -1.8, -1.94], "O209": [2.42, 1.67, 1.5], "O220": [-0.01, -1.77, -2.97], "Hf10": [-1.12, -3.62, -0.55], "O43": [2.35, 2.51, -1.59], "O69": [-3.31, -0.61, -3.01], "O64": [3.11, -0.82, -3.18], "Hf14": [3.64, 1.06, -2.44], "Hf1": [1.08, 4.41, -1.54], "Hf11": [-2.43, -0.01, -5.77]}}, "run_times": ["r²SCAN relaxation in our DFT code (225 atoms): 109 s on 16 vCPUs (AMD EPYC).", "r²SCAN single point with a search for lower states in our DFT code, 4 runs (225 atoms): 202 to 332 s each on 16 vCPUs (AMD EPYC, Intel Xeon).", "sketches of the reaction's routes from a model of springs: 7 s on 2 vCPUs (AMD EPYC).", "searches for saddles and their ends with a learned potential, and not DFT (225 atoms): 31 s on one shared H100.", "r²SCAN single point in our DFT code, 4 runs (225 atoms): 58 to 85 s each on 16 vCPUs (AMD EPYC, Intel Xeon).", "r²SCAN relaxation of a reaction's end in our DFT code, 4 runs (225 atoms): 91 to 282 s each on 16 vCPUs (AMD EPYC, Intel Xeon).", "r²SCAN elastic band in our DFT code (225 atoms): 793 s on 16 vCPUs (AMD EPYC).", "HSE06 relaxation in our DFT code (225 atoms): 633 s on 16 vCPUs (AMD EPYC).", "HSE06 single point with a search for lower states in our DFT code, 4 runs (225 atoms): 45 to 50 s each on one H200.", "HSE06 relaxation of a reaction's end in our DFT code, 2 runs (225 atoms): 15 to 19 s each on one H200.", "HSE06 elastic band in our DFT code (225 atoms): 96 s on one H200.", "HISS single point with a search for lower states in our DFT code, 4 runs (225 atoms): 62 to 75 s each on one H200.", "r²SCAN displacements of hydrogen in our DFT code, 3 runs (225 atoms): 154 to 348 s each on 16 vCPUs (AMD EPYC, Intel Xeon)."]}